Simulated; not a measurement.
{"material": "amorphous SiO₂/largely crystalline HfO₂ with an oxide layer of 50% Ca and 50% Po", "family": "dipole layers between amorphous silica and largely crystalline hafnia", "design": {"dopant": "Ca", "codopant": "Po", "share": 50}, "added_cations_1e14_per_cm2": {"Ca": 3.63, "Po": 3.63}, "method": "Learned potentials made this structure. NEP89 quenched the two films, and PET-MAD relaxed them, and then, with every mass set to 25 u, melted the middle of the stack at 5000 K, held it at 3200 K for 4.5 ps, cooled it to 1400 K in 9 ps and then to 100 K, and relaxed it. r²SCAN at 500 eV (PAW, Γ point, dipole correction) then relaxed it for up to 12 steps, towards 0.12 eV/Å. Atoms tagged 0 stayed where the potentials put them, and those tagged 2 moved as one body. The undoped stacks' and crystalline oxides' values were calculated beforehand in the DFT code, with the same PAW files. A threshold shift is the vacuum step of a blank, which is the same stack with a layer of HfO₂, less this stack's.", "check_against_measurements": "This method missed its check: for six elements, differences between mean shifts were 0.32 V off, where 0.25 was allowed and predicting no change gives 0.44. That supports a large change's direction, and not its size. The other quantities are unchecked. No measured shift was compared for Ca. No measured shift was compared for Po.", "limits": "There is no silicon channel, gate metal or fixed charge, and the layer was put at the interface by hand. The potentials have no explicit long-range electrostatics. PET-MAD's energies favour large dipoles more than r²SCAN's do, so it probably exaggerates differences between layers. The slab's free faces can set its gap. The melt's height is fixed by an assumed volume for each oxide, which the added thickness mostly repeats.", "note": "This is one small glass. Its step scatters from glass to glass by 0.6 to 1.2 V, depending on the layer, so only the mean of many is a prediction. A state's shares are as the DFT code divides it among the atoms, and another division would give other shares.", "zero_of_the_shifts": "The blank only adds HfO₂ to HfO₂, which should shift nothing, yet its vacuum step lies 0.26 ± 0.05 V from that of the stack with no layer, for an unknown cause. So the zero of these shifts is unsure by about that much, and those from the blank were mostly more negative than the measured ones.", "threshold_shift_of_all_cells_V": {"mean": -0.968, "standard_error": 0.074, "cells": 127, "mean_from_the_stack_with_no_layer": -0.707}, "r2SCAN": {"vacuum_step_hafnia_less_silica_eV": 1.419, "slab_gap_eV": 1.314, "highest_filled_state_shares": {"O": 0.96, "Si": 0.0, "Hf": 0.04, "Ca": 0.0, "Po": 0.0}, "lowest_empty_state_shares": {"O": 0.47, "Si": 0.03, "Hf": 0.0, "Ca": 0.0, "Po": 0.5}, "threshold_shift_V": -2.808, "largest_force_left_eV_per_angstrom": 0.286, "dopants": {"Ca": {"effective_coordination_number": 4.75, "oxygen_bond_angstrom": 2.313, "share_of_its_oxygens_on_Si": 0.53, "share_of_its_oxygens_on_Hf": 0.47}, "Po": {"effective_coordination_number": 3.2, "oxygen_bond_angstrom": 2.037, "share_of_its_oxygens_on_Si": 0.46, "share_of_its_oxygens_on_Hf": 0.23}}, "Si_O_Si_bridges": 40, "oxygens_on_one_Si": 16, "O_O_bonds": 0}, "structure_from_the_learned_potentials": {"cell_angstrom": [10.5, 10.5, 29.0], "elements": "O O O Si O O Si Si O O O O O O Si O O Si Si O O O Si O O Si Si Si Si O O O Si Si O O O O O O O O O Si O Si O O O O O O Si Si Si O Si O Si O Si O O Si O Si Si O O O O O O O Hf O O O Hf O O O Hf O O O O Hf Hf Hf O Hf Hf Hf O Hf Hf O Hf O Hf Hf O O O Hf Hf O O O O O Hf O O O Hf O O O Hf Hf O Hf O Hf Hf O O O O O O O O O Hf O O O O O O O Ca O O Po O Ca O O O Po Po O O O O Ca Ca Po O O", "tags": "00101011101100111000011000001111010101111000110011001100011111110000110021212221121112122211212111211121221221111212221222212111111222112222121211111111111111111111", "positions_angstrom": [[1.993, 1.491, 8.82], [4.124, 2.274, 7.423], [4.577, 4.955, 7.104], [9.264, 4.665, 5.899], [8.976, 9.064, 10.054], [5.684, 2.677, 5.392], [4.677, 10.067, 9.572], [4.366, 3.215, 13.569], [8.309, 0.989, 10.163], [8.797, 4.752, 7.453], [9.827, 7.613, 11.846], [0.462, 5.829, 9.651], [2.145, 7.383, 7.883], [10.11, 0.345, 8.575], [4.281, 4.229, 10.728], [0.612, 10.101, 11.553], [3.054, 2.712, 14.35], [0.971, 0.713, 7.813], [4.201, 2.12, 5.817], [4.209, 0.537, 5.455], [8.827, 8.846, 5.908], [3.128, 3.509, 9.817], [8.708, 10.372, 9.129], [0.707, 1.694, 6.53], [6.186, 9.282, 5.888], [2.077, 8.446, 6.65], [9.853, 7.606, 6.218], [4.667, 9.713, 6.276], [5.905, 1.954, 11.388], [6.981, 7.12, 11.664], [0.106, 6.39, 15.051], [6.881, 5.033, 9.0], [0.854, 7.152, 8.848], [9.431, 6.302, 16.232], [7.365, 2.613, 7.522], [4.46, 7.428, 12.353], [4.688, 10.034, 7.864], [3.202, 10.023, 10.285], [2.174, 6.684, 13.462], [0.986, 8.347, 9.898], [5.038, 1.915, 12.754], [10.065, 7.369, 7.845], [2.804, 2.816, 5.244], [7.881, 3.848, 8.44], [5.506, 0.797, 10.276], [8.752, 2.304, 11.012], [1.689, 9.894, 7.255], [1.978, 3.761, 7.521], [2.355, 1.34, 12.061], [4.433, 5.732, 10.128], [3.549, 8.567, 5.975], [7.71, 10.076, 7.912], [3.266, 7.882, 13.364], [1.418, 5.606, 14.453], [2.926, 2.761, 8.39], [8.186, 3.61, 5.226], [1.425, 3.113, 6.136], [5.428, 8.685, 10.121], [10.356, 8.843, 10.936], [10.148, 2.45, 11.773], [5.732, 8.17, 11.664], [7.42, 2.256, 11.959], [5.602, 3.33, 10.564], [2.265, 10.324, 11.615], [9.304, 6.249, 5.482], [7.235, 2.443, 5.9], [7.643, 9.903, 6.301], [7.726, 0.898, 5.61], [8.721, 3.428, 9.761], [5.453, 3.927, 14.504], [0.268, 4.088, 5.565], [0.856, 7.983, 5.667], [8.27, 4.8, 23.722], [7.602, 6.702, 18.95], [1.726, 3.047, 23.346], [6.709, 4.756, 20.078], [8.268, 1.3, 23.718], [0.254, 10.048, 21.96], [9.641, 8.297, 22.247], [1.715, 1.32, 19.985], [5.842, 7.371, 17.356], [0.252, 3.049, 21.959], [1.288, 2.27, 13.48], [7.978, 1.037, 16.338], [6.805, 3.735, 17.835], [2.977, 10.055, 21.763], [1.783, 8.186, 19.647], [1.727, 10.048, 23.348], [1.727, 6.546, 23.342], [6.977, 6.547, 23.35], [4.166, 3.073, 17.989], [0.415, 2.912, 19.535], [4.393, 8.3, 22.244], [0.749, 9.97, 19.58], [3.021, 8.3, 23.714], [5.602, 10.184, 19.528], [5.625, 6.46, 19.333], [4.424, 1.363, 20.111], [6.974, 3.047, 23.346], [8.457, 9.283, 14.068], [5.633, 3.155, 19.463], [8.369, 4.746, 18.802], [0.578, 1.298, 23.774], [0.457, 1.167, 14.685], [3.021, 4.797, 23.712], [9.64, 1.298, 22.247], [8.413, 1.093, 18.293], [5.83, 8.301, 23.774], [5.503, 3.046, 21.956], [9.766, 8.472, 20.09], [4.599, 10.49, 17.955], [9.347, 2.942, 18.184], [3.026, 1.217, 18.438], [2.979, 6.549, 21.758], [3.861, 8.121, 14.883], [5.505, 6.549, 21.96], [4.388, 1.297, 22.246], [0.58, 4.8, 23.772], [2.356, 5.184, 15.7], [8.228, 10.048, 21.763], [6.976, 10.048, 23.346], [9.639, 4.798, 22.247], [8.271, 8.298, 23.72], [2.679, 4.303, 17.486], [0.58, 8.295, 23.773], [2.524, 6.45, 19.752], [8.731, 8.268, 18.456], [4.286, 5.024, 20.133], [8.284, 5.398, 15.538], [9.749, 1.225, 20.052], [4.879, 8.194, 20.054], [8.227, 6.548, 21.764], [0.255, 6.547, 21.952], [5.829, 4.798, 23.771], [7.315, 9.625, 18.639], [1.608, 4.8, 19.132], [4.392, 4.798, 22.242], [5.827, 1.297, 23.773], [2.974, 3.043, 21.759], [3.02, 1.299, 23.722], [0.947, 4.361, 13.528], [8.225, 3.051, 21.762], [9.082, 7.897, 16.441], [5.507, 10.049, 21.954], [9.889, 10.138, 15.716], [8.989, 5.131, 11.914], [1.854, 10.256, 17.95], [8.612, 6.383, 10.462], [9.747, 4.526, 20.182], [0.708, 4.388, 11.246], [6.469, 7.53, 14.651], [3.707, 6.131, 18.047], [3.822, 4.209, 12.283], [5.273, 6.238, 8.297], [6.606, 9.613, 14.556], [9.798, 5.825, 17.715], [2.68, 9.264, 12.795], [6.804, 1.49, 19.45], [9.793, 10.075, 18.02], [7.282, 3.276, 15.686], [8.467, 6.765, 13.624], [4.979, 6.57, 15.79], [6.063, 9.506, 12.551], [1.59, 2.654, 17.753]]}, "structure_after_r2SCAN": {"cell_angstrom": [10.5, 10.5, 29.0], "elements": "O O O Si O O Si Si O O O O O O Si O O Si Si O O O Si O O Si Si Si Si O O O Si Si O O O O O O O O O Si O Si O O O O O O Si Si Si O Si O Si O Si O O Si O Si Si O O O O O O O Hf O O O Hf O O O Hf O O O O Hf Hf Hf O Hf Hf Hf O Hf Hf O Hf O Hf Hf O O O Hf Hf O O O O O Hf O O O Hf O O O Hf Hf O Hf O Hf Hf O O O O O O O O O Hf O O O O O O O Ca O O Po O Ca O O O Po Po O O O O Ca Ca Po O O", "tags": "00101011101100111000011000001111010101111000110011001100011111110000110021212221121112122211212111211121221221111212221222212111111222112222121211111111111111111111", "positions_angstrom": [[1.993, 1.491, 8.82], [4.124, 2.274, 7.423], [4.48, 4.968, 7.207], [9.264, 4.665, 5.899], [8.959, 9.09, 10.067], [5.684, 2.677, 5.392], [4.671, 10.046, 9.552], [4.294, 3.115, 13.575], [8.197, 1.017, 10.079], [8.797, 4.752, 7.453], [9.833, 7.589, 11.819], [0.502, 5.818, 9.619], [2.145, 7.383, 7.883], [10.11, 0.345, 8.575], [4.261, 4.193, 10.776], [0.605, 10.099, 11.524], [2.976, 2.571, 14.342], [0.971, 0.713, 7.813], [4.201, 2.12, 5.817], [4.209, 0.537, 5.455], [8.827, 8.846, 5.908], [3.116, 3.508, 9.812], [8.698, 10.375, 9.131], [0.707, 1.694, 6.53], [6.186, 9.282, 5.888], [2.077, 8.446, 6.65], [9.853, 7.606, 6.218], [4.667, 9.713, 6.276], [5.852, 1.888, 11.395], [7.01, 7.15, 11.585], [0.133, 6.215, 14.556], [6.863, 5.012, 8.981], [0.854, 7.152, 8.848], [9.574, 5.959, 15.811], [7.365, 2.613, 7.522], [4.56, 7.597, 12.294], [4.688, 10.034, 7.864], [3.185, 9.969, 10.231], [2.198, 6.692, 13.021], [0.954, 8.362, 9.872], [4.984, 1.83, 12.751], [10.065, 7.369, 7.845], [2.804, 2.816, 5.244], [7.881, 3.848, 8.44], [5.426, 0.831, 10.205], [8.677, 2.265, 10.997], [1.689, 9.894, 7.255], [1.978, 3.761, 7.521], [2.338, 1.362, 11.917], [4.423, 5.702, 10.191], [3.549, 8.567, 5.975], [7.71, 10.076, 7.912], [3.28, 7.893, 13.244], [1.5, 5.554, 13.981], [2.926, 2.761, 8.39], [8.186, 3.61, 5.226], [1.425, 3.113, 6.136], [5.47, 8.689, 10.027], [10.338, 8.838, 10.935], [10.088, 2.33, 11.711], [5.849, 8.316, 11.618], [7.372, 2.208, 11.972], [5.581, 3.299, 10.596], [2.261, 10.317, 11.558], [9.304, 6.249, 5.482], [7.235, 2.443, 5.9], [7.643, 9.903, 6.301], [7.726, 0.898, 5.61], [8.734, 3.409, 9.745], [5.354, 3.836, 14.501], [0.268, 4.088, 5.565], [0.856, 7.983, 5.667], [8.218, 4.505, 23.126], [7.788, 6.328, 18.401], [1.674, 2.752, 22.75], [6.808, 4.39, 19.487], [8.216, 1.006, 23.122], [0.203, 9.754, 21.365], [9.589, 8.003, 21.652], [1.716, 0.975, 19.335], [5.909, 7.239, 17.216], [0.201, 2.755, 21.363], [1.222, 2.199, 13.367], [7.706, 0.847, 15.825], [7.004, 3.099, 17.38], [2.926, 9.76, 21.167], [1.736, 7.92, 18.955], [1.675, 9.754, 22.753], [1.675, 6.252, 22.746], [6.926, 6.253, 22.754], [4.221, 2.779, 17.435], [0.499, 2.644, 18.962], [4.341, 8.005, 21.649], [0.686, 9.687, 18.966], [2.969, 8.005, 23.119], [5.51, 9.875, 18.977], [5.832, 6.176, 19.09], [4.359, 1.061, 19.499], [6.922, 2.753, 22.751], [8.643, 9.356, 13.966], [5.647, 2.814, 18.941], [8.468, 4.385, 18.204], [0.526, 1.004, 23.179], [0.319, 1.135, 14.542], [2.969, 4.503, 23.117], [9.589, 1.004, 21.651], [8.333, 0.936, 17.819], [5.778, 8.007, 23.179], [5.451, 2.752, 21.361], [9.71, 8.23, 19.487], [4.563, 10.18, 17.342], [9.497, 2.614, 17.576], [3.019, 0.93, 17.786], [2.928, 6.255, 21.163], [3.662, 7.997, 14.815], [5.454, 6.255, 21.364], [4.336, 1.003, 21.651], [0.528, 4.506, 23.176], [2.46, 5.134, 15.189], [8.177, 9.754, 21.168], [6.924, 9.754, 22.751], [9.587, 4.504, 21.652], [8.219, 8.004, 23.124], [2.764, 4.017, 16.872], [0.528, 8.001, 23.177], [2.624, 6.249, 19.116], [8.597, 8.084, 17.912], [4.382, 4.76, 19.528], [8.284, 5.207, 15.175], [9.726, 0.966, 19.468], [4.752, 7.906, 19.533], [8.176, 6.254, 21.168], [0.203, 6.253, 21.357], [5.777, 4.503, 23.176], [7.23, 9.445, 18.063], [1.773, 4.514, 18.586], [4.34, 4.503, 21.647], [5.775, 1.003, 23.177], [2.922, 2.749, 21.164], [2.968, 1.005, 23.127], [1.057, 4.266, 13.097], [8.173, 2.757, 21.167], [9.219, 7.547, 16.042], [5.455, 9.755, 21.358], [10.649, 9.683, 15.464], [8.95, 5.054, 11.899], [1.744, 10.006, 17.219], [8.638, 6.351, 10.538], [9.799, 4.22, 19.592], [0.705, 4.115, 10.906], [6.458, 7.809, 14.626], [3.763, 5.89, 17.401], [3.796, 4.134, 12.308], [5.232, 6.199, 8.404], [6.849, 9.898, 14.485], [10.068, 5.276, 17.135], [2.671, 9.32, 12.772], [6.774, 1.135, 19.085], [9.686, 9.868, 17.449], [7.353, 3.097, 15.175], [8.37, 7.028, 13.655], [5.019, 6.597, 15.605], [6.292, 9.674, 12.327], [1.643, 2.411, 17.157]]}, "run_times": ["melt and quench of 2 cells with the learned potential PET-MAD, 64 runs (164 atoms): 1,978 to 8,835 s each on 4 vCPUs (AMD EPYC, Intel Xeon).", "r²SCAN relaxation, 127 runs (164 atoms): 495 to 2,556 s each on 16 vCPUs (AMD EPYC, Intel Xeon).", "HSE06 single point, 4 runs (164 atoms): 1,406 to 2,789 s each on 16 vCPUs (Intel Xeon)."]}